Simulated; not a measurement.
{"material": "amorphous Sn₅₈Ga₂₅Zn₁₇ oxide", "family": "amorphous oxide semiconductors", "design": {"base": "Sn", "second": "Zn", "second_percent": 17, "third": "Ga", "third_percent": 25, "fourth": null, "fourth_percent": 0}, "nominal_atomic_percent": {"Ga": 9.24, "O": 63.03, "Sn": 21.44, "Zn": 6.28}, "method": "One cell of this glass, which learned potentials quenched from the melt and DFT then relaxed. One cell's values scatter about the glass's. Springs kept the hot anions from pairing. So fast a quench leaves more disorder than a real glass has, and the composition may really crystallise or unmix. VASP then calculated the cells in r²SCAN+rVV10 at one k-point, without spin. A cell counts as relaxed if no force is over 0.15 eV/Å. A learned potential proposes how the ions follow a strain or a field, and directions in which it slides are pinned. That can leave one cell's modulus a fifth too high. The moduli are Voigt's averages, an upper bound. Neighbours are counted within 1.32 times the cation's usual distance to its three nearest anions, and their means are over the cations. The mean bond length averages each kind of bond's median. The formation energy is from the elements' crystals and molecules, whose runs had their own cutoff and k-meshes, with no correction. The electrons' responses are plain r²SCAN's. The spectrum is of independent electrons on a finer mesh, with the empty bands raised by HSE06's shift. Tauc's line is fitted where α is 30,000 to 200,000 per cm, and no gap is given where it ends well below the cells' lowest transitions. The index is at 633 nm, from ε∞ in a finite field, with that spectrum's dispersion.", "check_against_measurements": {"summary": "Against measurements on dense films and bulk glasses of oxides and oxynitrides, this method's mean error, and its root-mean-square error in a change, were: density 1% low and 5% (45 cases); Young's modulus 18% low and 21% (29 cases); index 1% high and 3% (34 cases); dielectric constant κ 3% low and 37% (76 cases); Tauc gap 13% low and 23% (31 cases, and 1 with no value). Over amorphous materials of all sorts, they were 1% high and 2% for 50 bond lengths, and 1% high and 13% for 53 coordination numbers. No formation energy or thermal conductivity was compared.", "properties": {"density": {"bar": "met", "least_change_taken_as_resolved": "12%"}, "Young's modulus": {"bar": "missed, with an error in a change of 21% (23% among films), against a bar of 11% and 64% for predicting no change", "least_change_taken_as_resolved": "26%"}, "refractive index": {"bar": "missed, with an error in a change of 4.1% among films, against a bar of 3.5% and 19% for predicting no change", "least_change_taken_as_resolved": "7%"}, "dielectric constant κ": {"bar": "missed, with an error in a change of 37% (45% among films), against a bar of 15% and 90% for predicting no change", "least_change_taken_as_resolved": "57%"}, "mean bond length": {"bar": "missed, with an error in a change of 2.7% among films, against a bar of 2% and 22% for predicting no change", "least_change_taken_as_resolved": "4%"}, "mean coordination number": {"bar": "missed, with an error in a change of 13% (15% among films), against a bar of 10% and 69% for predicting no change", "least_change_taken_as_resolved": "17%"}}}, "atoms_in_the_cell": {"Ga": 10, "O": 63, "Sn": 21, "Zn": 6}, "density_g_per_cm3": 6.225, "youngs_modulus_gpa": 138.333, "mean_coordination": 5.486, "mean_bond_length_angstrom": 2.026, "formation_energy_ev_per_atom": -1.8, "bulk_modulus_gpa": 131.035, "shear_modulus_gpa": 52.239, "failures": [], "structure_from_the_learned_potential": {"cubic_cell_side_angstrom": 10.714, "positions_angstrom": {"Ga": [[4.19, 8.289, 2.704], [4.522, 0.612, 1.597], [6.043, 6.552, 7.33], [2.185, 1.741, 6.485], [3.718, 4.434, 7.295], [1.686, 0.837, 1.087], [0.559, 3.091, 2.459], [9.109, 5.035, 8.301], [2.233, 9.733, 7.782], [2.779, 7.0, 5.222]], "O": [[2.951, 8.949, 9.545], [9.509, 4.612, 4.571], [9.269, 8.709, 0.286], [5.301, 0.05, 9.151], [0.672, 2.857, 6.602], [4.969, 4.716, 1.099], [7.364, 6.349, 5.388], [6.959, 9.77, 5.037], [2.892, 10.451, 2.129], [3.435, 8.908, 4.358], [8.525, 0.706, 10.675], [4.576, 2.255, 2.597], [5.434, 4.879, 6.785], [7.579, 6.146, 8.317], [6.968, 4.524, 3.012], [3.86, 2.654, 6.675], [9.746, 10.619, 6.325], [4.736, 6.798, 8.661], [2.132, 5.398, 0.834], [4.767, 7.132, 5.57], [7.688, 0.869, 7.637], [9.489, 3.178, 2.068], [0.885, 1.331, 2.778], [7.257, 1.802, 2.739], [9.667, 7.215, 2.915], [2.492, 5.299, 6.217], [8.474, 3.475, 7.498], [10.4, 5.501, 6.967], [9.867, 6.653, 9.224], [0.531, 9.185, 8.478], [5.733, 7.107, 2.843], [8.479, 9.189, 8.673], [9.51, 8.046, 6.223], [3.988, 9.475, 7.237], [0.904, 2.733, 0.551], [6.35, 8.523, 7.259], [4.489, 0.418, 4.836], [4.325, 4.435, 4.137], [1.104, 7.831, 1.406], [0.678, 6.509, 4.773], [7.658, 6.083, 0.483], [10.232, 1.398, 8.935], [2.382, 0.9, 8.214], [5.654, 2.638, 8.71], [4.038, 7.577, 0.94], [7.583, 3.158, 10.567], [1.733, 6.254, 9.066], [3.231, 1.319, 0.22], [2.535, 2.055, 4.604], [10.209, 4.107, 9.607], [1.386, 4.38, 3.386], [5.742, 1.487, 0.471], [0.376, 10.426, 0.6], [6.529, 2.833, 5.222], [3.006, 6.702, 3.334], [0.67, 9.633, 3.741], [9.4, 1.999, 4.939], [1.741, 10.666, 5.997], [8.905, 10.148, 2.866], [6.309, 8.254, 10.381], [1.782, 8.039, 6.567], [2.99, 3.67, 8.916], [5.39, 9.825, 2.323]], "Sn": [[5.81, 5.729, 4.331], [6.23, 3.146, 1.531], [5.076, 9.298, 5.594], [4.596, 2.449, 4.641], [4.932, 8.777, 8.947], [0.373, 7.23, 7.773], [9.488, 2.575, 0.074], [3.939, 1.709, 9.117], [10.239, 8.96, 2.019], [8.161, 3.158, 3.918], [9.918, 10.201, 9.696], [1.453, 4.368, 9.985], [2.454, 0.052, 4.06], [9.533, 1.819, 7.029], [8.149, 7.48, 9.853], [6.927, 1.278, 9.545], [9.255, 6.632, 4.758], [0.735, 4.54, 5.417], [2.333, 7.371, 10.655], [8.05, 9.618, 6.76], [5.816, 6.551, 0.853]], "Zn": [[10.035, 0.554, 3.875], [0.316, 9.248, 5.611], [1.024, 6.428, 2.796], [6.569, 3.287, 7.102], [3.379, 4.907, 2.437], [7.053, 10.504, 3.036]]}}, "structure_relaxed_by_dft": {"cubic_cell_side_angstrom": 10.698, "positions_angstrom": {"Ga": [[4.163, 8.282, 2.694], [4.521, 0.606, 1.59], [6.06, 6.55, 7.291], [2.181, 1.751, 6.481], [3.729, 4.459, 7.298], [1.691, 0.83, 1.076], [0.57, 3.067, 2.477], [9.1, 5.025, 8.307], [2.224, 9.723, 7.761], [2.769, 7.0, 5.208]], "O": [[2.946, 8.933, 9.527], [9.48, 4.621, 4.58], [9.235, 8.705, 0.298], [5.298, 0.045, 9.132], [0.67, 2.866, 6.611], [4.957, 4.709, 1.081], [7.342, 6.36, 5.393], [6.95, 9.752, 5.017], [2.89, 10.416, 2.124], [3.404, 8.9, 4.359], [8.516, 0.711, 10.659], [4.569, 2.256, 2.588], [5.443, 4.875, 6.735], [7.575, 6.141, 8.312], [6.949, 4.528, 3.008], [3.867, 2.658, 6.675], [9.729, 10.608, 6.272], [4.709, 6.774, 8.602], [2.118, 5.384, 0.844], [4.756, 7.137, 5.552], [7.68, 0.863, 7.617], [9.483, 3.182, 2.072], [0.886, 1.299, 2.792], [7.259, 1.807, 2.716], [9.601, 7.212, 2.904], [2.487, 5.294, 6.205], [8.465, 3.464, 7.503], [10.395, 5.487, 6.969], [9.868, 6.64, 9.241], [0.526, 9.166, 8.479], [5.718, 7.097, 2.845], [8.465, 9.177, 8.658], [9.482, 8.026, 6.228], [3.99, 9.479, 7.216], [0.919, 2.715, 0.565], [6.344, 8.518, 7.246], [4.479, 0.42, 4.827], [4.312, 4.425, 4.136], [1.086, 7.814, 1.393], [0.666, 6.516, 4.761], [7.666, 6.074, 0.507], [10.226, 1.385, 8.909], [2.371, 0.904, 8.213], [5.655, 2.645, 8.696], [4.032, 7.563, 0.926], [7.579, 3.169, 10.544], [1.742, 6.23, 9.05], [3.241, 1.313, 0.211], [2.527, 2.062, 4.596], [10.203, 4.091, 9.609], [1.384, 4.377, 3.395], [5.751, 1.479, 0.469], [0.376, 10.4, 0.598], [6.53, 2.816, 5.202], [2.997, 6.693, 3.318], [0.665, 9.59, 3.737], [9.407, 2.033, 4.934], [1.724, 10.655, 5.99], [8.89, 10.147, 2.861], [6.29, 8.219, 10.348], [1.782, 8.029, 6.57], [3.001, 3.666, 8.915], [5.386, 9.799, 2.317]], "Sn": [[5.793, 5.718, 4.333], [6.22, 3.149, 1.518], [5.064, 9.286, 5.57], [4.59, 2.446, 4.635], [4.918, 8.754, 8.919], [0.378, 7.214, 7.777], [9.475, 2.571, 0.087], [3.944, 1.705, 9.089], [10.216, 8.948, 2.022], [8.154, 3.162, 3.899], [9.901, 10.184, 9.682], [1.46, 4.352, 9.978], [2.427, 0.059, 4.05], [9.529, 1.819, 7.015], [8.143, 7.466, 9.85], [6.919, 1.277, 9.524], [9.231, 6.633, 4.749], [0.729, 4.54, 5.415], [2.324, 7.357, 10.637], [8.04, 9.606, 6.743], [5.818, 6.54, 0.865]], "Zn": [[10.002, 0.533, 3.924], [0.321, 9.205, 5.605], [1.016, 6.414, 2.782], [6.569, 3.281, 7.084], [3.373, 4.891, 2.434], [7.042, 10.495, 3.032]]}}, "run_times": ["melt and quench on the learned potential PET-MAD-S 1.6 (with VASP's single points, to correct its pressure), 6 runs (97 to 103 atoms): 2,408 to 3,679 s each on 16 vCPUs (AMD EPYC, Intel Xeon).", "r²SCAN+rVV10 relaxation in VASP, 6 runs (97 to 103 atoms): 687 to 2,370 s each on 16 vCPUs (AMD EPYC, Intel Xeon).", "r²SCAN response to a field in VASP, 4 runs (97 to 103 atoms): 1,376 to 2,655 s each on 16 vCPUs (AMD EPYC, Intel Xeon).", "r²SCAN+rVV10 force constants in VASP, 4 runs (97 to 103 atoms): 1,511 to 2,356 s each on 16 vCPUs (AMD EPYC).", "r²SCAN+rVV10 elastic constants in VASP, 6 runs (97 to 103 atoms): 2,598 to 3,944 s each on 16 vCPUs (AMD EPYC, Intel Xeon).", "HSE06 levels in VASP, 4 runs (97 to 103 atoms): 244 to 466 s each on 16 vCPUs (AMD EPYC, Intel Xeon).", "r²SCAN optical spectrum in VASP, 4 runs (97 to 103 atoms): 1,626 to 6,812 s each on 16 vCPUs (AMD EPYC, Intel Xeon)."]}